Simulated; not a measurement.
{"formula": "Nd2Co3Al9", "space_group": "Cmcm", "property": "optical response and colour of a metal", "method": {"name": "r²SCAN", "program": "our DFT code", "known_error": "In our tests on 21 metals, its reflectance near 633 nm missed the measured one by 4 percentage points in the median, but by 19 to 28 in copper, TiN and AuAl₂, and in an earlier test by 38 in VN."}, "notes": ["The spectrum is that of independent particles, without local fields or spin–orbit coupling. The free electrons' damping isn't calculated, but taken as 0.1 eV. The transitions between bands are smeared by 0.1 eV, and their lifetimes, which would smooth peaks and dips, are left out.", "A reflectance is a flat surface's at normal incidence, and the colour is that of its mirror reflection in daylight. They and ε are means over polarisations. The film is free-standing and has that mean ε, and the sunlight is AM1.5G. The sphere is far smaller than the wavelength, and a value for a range is a mean over photon energy.", "The 4f electrons of Nd are held in the core, so every transition from or to them is missing.", "The lowest plasmon is taken as the first energy at which ε₁ rises through zero with an ε₂ under 2, or under 5 if that zero is sharp. The strongest peak of energy loss can lie far higher. Over 8 eV ε₁ often grazes zero, so the plasmon can be many eV wide, and another zero could have counted. Its energy hasn't been tested against measurement.", "The remaining notes are on the crystal's structure and ground state.", "Nd is calculated as trivalent, with its 4f electrons held in the core, so their moment and levels are left out. Its PAW file is pslibrary's, regenerated with an added f projector that was set by agreement with VASP.", "r²SCAN puts the magnetic metals Cr, Fe and Co too low in energy beside many of their compounds, so one that has been made can seem unstable, most of all where that element is among its competing phases."], "structure": {"cell": {"a": 12.775, "b": 7.516, "c": 9.397}, "sites": [["Nd", "8g", 0.1601, 0.1681, 0.25], ["Co", "4a", 0, 0, 0], ["Co", "8e", 0.33, 0, 0], ["Al", "4c", 0, 0.871, 0.25], ["Al", "8f", 0, 0.3331, 0.033], ["Al", "8g", 0.1059, 0.556, 0.25], ["Al", "16h", 0.1679, 0.1674, 0.5699]], "relaxed_in": "r²SCAN", "starting_structure": "a calculated one from the Materials Project"}, "values": {"unscreened_plasma_energy_of_free_electrons_eV": 2.6, "least_unscreened_plasma_energy_over_polarisations_eV": 1.9, "polarisation_of_plasmon_and_onset": "along a", "lowest_plasmon_eV": 16.09, "interband_onset_eV": null, "reflectance_percent": {"450 nm": 53, "550 nm": 52, "633 nm": 51, "650 nm": 52}, "permittivity_at_633_nm": {"ε1": 12, "ε2": 23}, "interband_ε2": {"0.5 eV": 39, "0.75 eV": 15, "1 eV": 12, "1.25 eV": 18, "1.5 eV": 22, "2 eV": 23, "3 eV": 20, "5 eV": 11}, "colour_CIELAB": {"L*": 77, "a*": -1, "b*": 0, "C*": 1}, "sunlight_absorbed_by_an_opaque_piece_percent": 48, "daylight_through_a_10_nm_film_percent": 18, "width_of_hyperbolic_range_eV": 0.0, "absorption_of_a_small_sphere_in_water_um2_per_um3": {"400 to 700 nm": 9.5, "700 to 1350 nm": 3.3}, "mean_interband_ε2_from_800_to_2500_nm": 19}, "ground_state": {"method": "r²SCAN", "program": "our DFT code", "energy_above_hull_meV_per_atom": 24, "magnetic_order_without_4f_moments": "none"}, "notes_on_the_results": {"notes": ["The free electrons' plasma energy is 2.60 eV (3.1 along a, 2.7 along b and 1.9 along c). The plasmon is given for light polarised along a, where the crystal conducts best. That polarisation's ε₁ first rises through zero at 0.86 eV, but with an ε₂ of 10 that is too damped to count as a plasmon. The lowest zero that is sharp, or has little loss, is the plasmon at 16.09 eV.", "Up to 8 eV, the mean ε₂ of the transitions between bands has a local peak of 24 at 1.8 eV. For light polarised along a, the ε₂ of the transitions between bands is already over 1 at 0.3 eV, the lowest energy that is looked at, so no onset is given. A clear window, in which it stays under 1 just above the plasmon, is looked for only where the plasmon lies under 5 eV.", "At 633 nm, depending on the polarisation, it reflects 49% along a, 52% along b and 53% along c, a contrast of 4 points.", "Between 0.5 and 5 eV, a small sphere of it in water absorbs with its most prominent peak at 0.84 eV, where its cross-section for each volume is 5.8 μm² per μm³ and ε is −1.6 + 11i for the polarisation that absorbs most. By 5 eV that cross-section has risen further, to 47. The sphere's plasmon needs ε₁ near −3.5 and a small ε₂.", "From 3.25 eV to 3.94 eV, ε₁ is negative for one polarisation and positive for another, and that is the widest of several such stretches. But to count as hyperbolic it has to be larger in size than ε₂ in both, and no such range is 0.05 eV wide. Within that stretch it comes nearest at 3.38 eV, where ε is −3.1 + 21i along a, 0.52 + 22i along b and 2.8 + 19i along c."]}, "run_times": {"this_property": ["Our DFT code, r²SCAN single point with independent-particle optics (28 atoms, 144 k-points, 185 empty bands, k·p interpolation between the k-points): 58 min on 16 vCPUs (AMD EPYC)."]}}